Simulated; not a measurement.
{"formula": "ScIr", "space_group": "Pm-3m", "property": "an error bar on a formation energy", "method": {"name": "BEEF-vdW's ensemble, starting from the crystal as relaxed in r²SCAN", "program": "VASP 6.6.1", "settings": {"compare": "elements"}, "run_in": "BEEF-vdW", "as_run": ["Energies in BEEF-vdW, by VASP. Each spread is one standard deviation over its ensemble of functionals, with the structures and densities held.", "The crystal was relaxed again in BEEF-vdW, without spin, as its ground state had no moments, and its volume grew by 2.1%."], "by_quantity": ["formation energy: BEEF-vdW, with its ensemble's spread"], "in_general": "The crystal, its elements and competing phases are relaxed in BEEF-vdW, a trained functional with an ensemble of variants (Wellendorff et al., 2012). Of our 124 nonmagnetic compounds, 65% had a measured enthalpy within one spread. BEEF-vdW's formation enthalpies were 0.18 eV per atom too shallow for insulators, 0.12 for carbides, nitrides and borides, and about right for intermetallics. The spread misses errors that all variants share, as in NiO. VASP gives the energies, their parts, forces and stresses, and ASE makes the ensemble's members from the parts. Our own scripts step the structures to their minima, take differences between phases, and work out the members' spread and shares."}, "notes": ["Energies in BEEF-vdW, by VASP. Each spread is one standard deviation over its ensemble of functionals, with the structures and densities held.", "It wasn't set against any competing phase."], "values": {"formation_energy_in_BEEF-vdW_in_eV_per_atom": -1.047, "spread_of_the_formation_energy_over_BEEF-vdW's_ensemble_in_eV_per_atom": 0.164}, "structure": {"cell": {"a": 3.212}, "sites": [["Sc", "1a", 0, 0, 0], ["Ir", "1b", 0.5, 0.5, 0.5]], "relaxed_in": "r²SCAN", "starting_structure": "a measured one from the Crystallography Open Database"}, "notes_on_the_results": {"notes": ["The crystal was relaxed again in BEEF-vdW, without spin, as its ground state had no moments, and its volume grew by 2.1%.", "Formation energy: −1.047 eV per atom, with a spread of 0.164, from hcp Sc (space group P6_3/mmc, ferromagnetic in BEEF-vdW, unlike the real metal) and fcc Ir (space group Fm-3m)."], "on_the_method": {"uncertainty_of_the_calculation": {"formation energy": "0.16 eV per atom"}}}, "run_times": {"this_calculation": ["VASP, BEEF-vdW single point (2 atoms, 128 k-points, light settings): 8 s on 16 vCPUs (Intel Xeon).", "The learned potential PET-OMat, finite-difference Hessian to precondition DFT's relaxation, 2 runs (2 atoms): 4 to 5 s each on 4 vCPUs (AMD EPYC).", "VASP, BEEF-vdW relaxation, 2 runs (2 atoms): 23 s (1,372 k-points, 2 steps) and 49 s (3,456 k-points, 3 steps) on 16 vCPUs (AMD EPYC).", "VASP, BEEF-vdW single point with its error ensemble, 3 runs: from 21 s (1 atom, 19×19×19 k-mesh) to 95 s (2 atoms, 2,560 k-points, spin-polarised) on 16 vCPUs (AMD EPYC), summing to 2.4 min.", "Together these used 60 vCPU-minutes."]}}